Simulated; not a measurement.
{"formula": "RbTlUCl6", "space_group": "P-31c", "property": "Bader charges", "method": {"name": "r²SCAN+U (U = 1 eV on uranium), with Bader's analysis of the density", "program": "our DFT code", "known_error": "In our tests on over 100 crystals, our DFT code's and VASP's mean charges of an element differed by 0.01 e in the median, and by about 0.3 e at most, in perchlorates, where our DFT code's match a calculation with all the electrons."}, "notes": ["A Bader charge is not an oxidation state: in a salt it's usually smaller, and in an alloy it also counts how the atoms share the space.", "Our own script averages the atoms' charges, and gives any maximum of the density on a bond between two like atoms of a non-metal or metalloid to those atoms.", "The values leave out spin–orbit coupling.", "The remaining notes are on the crystal's structure and ground state.", "The ground state's moments on uranium are the spins alone, without the orbital moments that spin–orbit coupling brings. The real moments on uranium, and their order, may be quite different, or they may vanish.", "In our tests on UO₂, CeO₂ and CeF₃, the gap in r²SCAN+U was about 1 to 3 eV too narrow (against the measured gaps in Chen and Kaltsoyannis, J. Phys. Chem. C 126, 11426, 2022; Lukens et al., Chemical Science, 2023; and Itoh et al., Journal of Luminescence, 2009).", "With spin–orbit coupling a gap in r²SCAN+U is usually too narrow, so it needn't be nearer the real one than the gap without.", "r²SCAN+U can choose the wrong magnetic order, or give one to a crystal that really has none."], "caution": "The crystal's structure or ground state is in some doubt; see the notes after the results.", "structure": {"cell": {"a": 7.814, "c": 12.682}, "sites": [["Rb", "2b", 0, 0, 0], ["Tl", "2c", "1/3", "2/3", 0.25], ["U", "2d", "2/3", "1/3", 0.25], ["Cl", "12i", 0.054, 0.3928, 0.6304]], "relaxed_in": "r²SCAN+U (U = 1 eV on uranium)", "starting_structure": "a calculated one from the Alexandria database"}, "values": {"mean_charges_e": {"Rb": 0.9, "Tl": 0.78, "U": 2.44, "Cl": -0.69}, "mean_basin_volumes_Å3": {"Rb": 29.7, "Tl": 33.6, "U": 19.1, "Cl": 36.4}}, "ground_state": {"method": "r²SCAN+U", "program": "our DFT code", "energy_above_hull_meV_per_atom": 19, "magnetic_order": "ferromagnetic", "kind_of_order_is_decided_in_this_method": false}, "notes_on_the_results": {"notes": ["The basins leave out 10% of the cell, where the density is under 0.001 electrons per bohr³.", "The remaining notes are on the crystal's structure and ground state.", "The magnetic order is undecided, since the lowest states are too close to rank with confidence. The spins lie 7.8 Å or more apart and hardly couple, so they would be paramagnetic at all but the lowest temperatures."]}, "run_times": {"this_property": ["Our DFT code, r²SCAN+U single point with Bader charges (18 atoms, 75 k-points, spin-polarised): 62 s on 16 vCPUs (Intel Xeon)."]}}